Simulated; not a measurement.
{"formula": "Cd(OH)2", "space_group": "Cm", "property": "Seebeck coefficient against doping and temperature", "of": {"carriers": "electrons"}, "method": {"name": "Boltzmann equation at a constant relaxation time, on HSE06's bands with spin–orbit coupling, as our own script fitted them to its levels and r²SCAN's", "program": "The DFT code and BoltzTraP2 26.3.1", "known_error": "In our only tests with gaps over 1 eV in r²SCAN, on three oxides and TiCoSb, whose gaps reach 2.2 eV, it fell short of all 14 measured coefficients, typically by a third."}, "notes": ["BoltzTraP2 interpolated the bands from 538 k-points that symmetry leaves distinct, and misses further points near the edges by about 1 meV.", "Each mass is that of one parabolic band with as many electrons and the same conductivity or Seebeck coefficient.", "The values without an axis are for grains of all orientations side by side. In so low a symmetry the axes are the conductivity's principal ones, which are found anew at each doping and temperature.", "While one sign of carrier conducts, the coefficient depends on how the relaxation time changes with energy, and not on its length. The second set of values has scattering in proportion to the density of states, which in doped crystals missed measurements by more, nearly always falling short, and sometimes had the wrong sign.", "The highest power factor is sought among the dopings of 10¹⁷ to 10²¹ per cm³ that give the coefficient the carriers' own sign, and leave the Fermi level within 0.5 eV of the gap.", "Doping only moves the Fermi level in the static crystal's bands, which is crude at 10²¹ per cm³. Phonon drag and polarons are left out, and whether the crystal can be so doped or so heated isn't calculated.", "The remaining notes are on the crystal's structure and ground state.", "The gap of an oxide of Zn, Cd, In or tetravalent Sn in r²SCAN is often half the real one."], "caution": "Some of these results are doubtful; see the notes after them.", "structure": {"cell": {"a": 6.721, "b": 10.226, "c": 3.428, "beta": 122.06}, "sites": [["Cd", "4b", 0, 0.1529, 0], ["O", "2a", 0.1119, 0, 0.6022], ["O", "2a", 0.688, 0, 0.6288], ["O", "4b", 0.3821, 0.2194, 0.3792], ["H", "2a", 0.2813, 0, 0.7776], ["H", "2a", 0.6747, 0, 0.3335], ["H", "4b", 0.4813, 0.141, 0.4766]], "relaxed_in": "r²SCAN", "starting_structure": "a calculated one from the Materials Project"}, "values": {"net_doping_per_cm3": [1e+18, 1e+19, 1e+20, 1e+21], "seebeck_coefficient_microvolt_per_K": {"300 K": [-357, -171, -48, null], "600 K": [-446, -252, -92, null], "900 K": [-499, -303, -128, null]}, "seebeck_coefficient_with_scattering_by_density_of_states_microvolt_per_K": {"300 K": [-308, -132, -30, null], "600 K": [-398, -208, -61, null], "900 K": [-450, -256, -90, null]}, "seebeck_coefficient_by_axis_microvolt_per_K": {"best conducting": {"300 K": [-356, -171, -49, null], "600 K": [-446, -253, -93, null], "900 K": [-500, -304, -129, null]}, "second": {"300 K": [-357, -171, -48, null], "600 K": [-446, -252, -92, null], "900 K": [-499, -303, -128, null]}, "third": {"300 K": [-356, -171, -48, null], "600 K": [-446, -252, -92, null], "900 K": [-499, -303, -128, null]}}, "conductivity_over_relaxation_time_1e18_per_ohm_m_s": {"300 K": [0.081, 0.8, 7.6, null], "600 K": [0.079, 0.79, 7.6, null], "900 K": [0.078, 0.77, 7.5, null]}, "conductivity_over_relaxation_time_by_axis_1e18_per_ohm_m_s": {"best conducting": {"300 K": [0.083, 0.82, 7.9, null], "600 K": [0.081, 0.81, 7.8, null], "900 K": [0.079, 0.79, 7.7, null]}, "second": {"300 K": [0.081, 0.8, 7.6, null], "600 K": [0.079, 0.79, 7.5, null], "900 K": [0.077, 0.77, 7.4, null]}, "third": {"300 K": [0.079, 0.79, 7.5, null], "600 K": [0.078, 0.77, 7.4, null], "900 K": [0.076, 0.76, 7.3, null]}}, "fermi_level_above_the_conduction_band_bottom_eV": {"300 K": [-0.04, 0.04, 0.22, null], "600 K": [-0.14, -0.01, 0.21, null], "900 K": [-0.25, -0.07, 0.19, null]}, "conductivity_mass_in_electron_masses": {"300 K": [0.35, 0.35, 0.37, null], "600 K": [0.36, 0.36, 0.37, null], "900 K": [0.36, 0.36, 0.38, null]}, "seebeck_mass_in_electron_masses": {"300 K": [0.34, 0.34, 0.35, null], "600 K": [0.35, 0.35, 0.35, null], "900 K": [0.35, 0.35, 0.35, null]}, "highest_power_factor_over_relaxation_time_1e10_W_per_m_K2_s": {"300 K": 2.4, "600 K": 6.8, "900 K": 12}, "doping_at_that_power_factor_per_cm3": {"300 K": 2e+19, "600 K": 5e+19, "900 K": 9e+19}, "seebeck_coefficient_at_that_power_factor_microvolt_per_K": {"300 K": -131, "600 K": -132, "900 K": -133}, "gap_of_these_bands_eV": 3.42}, "ground_state": {"method": "r²SCAN", "program": "dft", "energy_above_hull_meV_per_atom": 0, "magnetic_order": "none"}, "notes_on_the_results": {"notes": ["The bands are r²SCAN's, corrected by a fit to HSE06's own levels at 67 k-points. Near the edges the fit misses a point that is left out of it by about 3 meV, on average.", "The bands have a gap of 3.42 eV, against a gap of 2.29 eV in r²SCAN with spin–orbit coupling.", "Within 0.3 eV of their bottom, the conduction bands have minima at Γ (one valley).", "A null Seebeck coefficient at one doping is where the Fermi level would lie over 0.5 eV beyond the gap, which wasn't calculated.", "The remaining notes are on the crystal's structure and ground state.", "The crystal's relaxation moved far from the starting structure."]}, "run_times": {"this_property": ["r²SCAN+SOC single point with band energies, 7 runs (10 atoms, 96 k-points): from 6 s (bands at 19 k-points) to 32 s (bands at 118 k-points) on 16 vCPUs, summing to 93 s.", "Gaussian-process model of a hybrid's correction to the bands, 3 runs: 4 to 5 s each on 4 vCPUs (Intel Xeon), summing to 13 s.", "HSE06+SOC single point with band energies, 2 runs (10 atoms, 54 k-points, light settings): 40 s (bands at 20 k-points) and 57 s (bands at 27 k-points) on 16 vCPUs (AMD EPYC).", "BoltzTraP2, band interpolation and Boltzmann transport (10 atoms, 10 bands, 538 irreducible k-points): 11 s on 4 vCPUs (Intel Xeon).", "BoltzTraP2, band interpolation and search for valleys (10 atoms, 10 bands, 538 irreducible k-points): 7 s on 4 vCPUs (Intel Xeon).", "Together these used 53 vCPU-minutes."]}}